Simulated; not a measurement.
{"formula": "BP", "space_group": "F-43m", "property": "a dopant's or impurity's charge states, levels and formation energy", "of": {"defect": "Br on P's site"}, "series": ["Guests on P's site in BP (F-43m)", "Br on P's site in different crystals"], "results": {"r²SCAN": {"method": {"name": "r²SCAN supercell at one k-point, searched from several starting structures in PBEsol, corrected for its size, and set against HSE06's band edges, with the energies of the states that are stable or nearly so from a larger supercell of 128 atoms at four k-points", "program": "VASP 6.6.1 for the supercells and the alignment of the band edges, and our DFT code for the host's permittivities, gap in HSE06 and competing phases, with our own scripts for the search, the relaxations and the size correction", "known_error": "As it's run here, against 16 measured levels of s and p elements on a site (12 in Si or Ge), this method was 0.09 eV off on average, or 7% of the gap (34% at worst), where guessing mid-gap is 31% off. That passed our mark. It gave no value for 2 more. The tests of the method as it's run here weren't blind: the calculation, and our rules for which values count, were refined after results on those cases had been seen, though nothing was fitted to them. Formation energies were checked only for 8 interstitial 3d metals in Si, and were 0.43 eV (16%) from measured ones on average, and mostly too low.", "formation_energies": "They are VASP's, all raised by 0.02 eV, which is our DFT code's difference from it on single points at a charge of +1, each with its own elements. That is because VASP's PAW files here are lighter."}, "values": {"host_band_gap_in_HSE06_eV": 1.96, "stable_charges": [2, 1, 0], "further_charges_may_be_stable": true, "transition_levels": [{"charges": "+2/+1", "above_valence_band_eV": 0.87, "below_conduction_band_eV": 1.1}, {"charges": "+1/0", "above_valence_band_eV": 1.49, "below_conduction_band_eV": 0.47}], "formation_energy_with_fermi_level_at_valence_band_top_eV": {"+2": 3.9, "+1": 4.77, "0": 6.26}, "formation_energy_with_fermi_level_in_mid_gap_eV": 5.75, "growth_for_these_energies": {"favours_the_defect": "most", "chemical_potentials_from_elements_at_0_K_eV": {"Br": -1.08, "P": -0.7}, "in_equilibrium_with": ["Br₂ gas at 1000 K and 1 bar", "solid B₆P from the Materials Project"]}, "unpaired_electrons": {"+2": 0, "+1": 1, "0": 0}}, "bader_charges": {"method": "Bader's partition of r²SCAN's density in our DFT code, on VASP's structures and spins, in units of e. They are usually much smaller than formal charges.", "by_the_cell's_charge": {"+2": {"guest": -0.39, "atom_that_it_replaces": -0.68, "nearest_neighbours": [{"element": "B", "count": 4, "mean_charge": 0.48, "in_the_perfect_crystal": 0.68}]}, "+1": {"guest": -0.32, "atom_that_it_replaces": -0.68, "nearest_neighbours": [{"element": "B", "count": 4, "mean_charge": 0.55, "in_the_perfect_crystal": 0.68}]}, "0": {"guest": -0.3, "atom_that_it_replaces": -0.68, "nearest_neighbours": [{"element": "B", "count": 4, "mean_charge": 0.64, "in_the_perfect_crystal": 0.68}]}}}, "second_code": {"method": "Our DFT code repeated the stable states in r²SCAN as single points on VASP's structures and spins, with its own PAW files and its own energies of the elements. It then searched each for a lower electronic state, with the spin free and the atoms held. The structures, the band edges, any change in a larger supercell and any hydrogen-like estimate are taken from the first calculation, so those aren't checked.", "levels_above_valence_band": {"(+2/+1)": {"VASP_eV": 0.87, "dft_eV": 0.88, "difference_as_percent_of_the_gap": 0.6}, "(+1/0)": {"VASP_eV": 1.49, "dft_eV": 1.47, "difference_as_percent_of_the_gap": -1.3}}, "formation_energy_from_the_elements_in_mid_gap": {"VASP_eV": 5.35, "dft_eV": 5.37, "difference_as_percent": 0.4}, "search_by_charge": {"+2": "It found no state more than 0.05 eV lower.", "+1": "It found no state more than 0.05 eV lower.", "0": "It found no state more than 0.05 eV lower."}}, "g0w0": {"method": "Our DFT code ran G₀W₀ from r²SCAN, without spin–orbit coupling, on the host's own cell, with a k-mesh of 5×5×5, and on the defect's closed shells, with the supercell's 54 sites and one k-point. A closed shell's quasiparticle gives the level with the atoms held, and our own code corrects that for the cell's size, taking its charge as a point. VASP's energy of the relaxation that follows is added where an electron leaves, and subtracted where one arrives. A level that takes several electrons at once is the mean of its steps. These levels weren't converged in the cell's size or checked against measurements, and a d or f level can depend strongly on the functional from which G₀W₀ starts.", "host's_gap_eV": 2.15, "levels": {"(+2/+1)": {"r²SCAN's_level_as_percent_of_HSE06's_gap": 44, "G₀W₀'s_level_above_its_valence_band_eV": 1.0, "as_percent_of_its_gap": 47, "steps": [{"from_charge": 2, "to_charge": 1, "G₀W₀'s_level_with_the_atoms_held_eV": 1.12, "r²SCAN's_relaxation_energy_eV": 0.18, "change_in_a_larger_supercell_eV": 0.07}]}, "(+1/0)": {"r²SCAN's_level_as_percent_of_HSE06's_gap": 76, "G₀W₀'s_level_above_its_valence_band_eV": 1.68, "as_percent_of_its_gap": 78, "steps": [{"from_charge": 0, "to_charge": 1, "G₀W₀'s_level_with_the_atoms_held_eV": 1.75, "r²SCAN's_relaxation_energy_eV": 0.05, "change_in_a_larger_supercell_eV": -0.12}]}}}}, "HSE06": {"method": {"name": "HSE06 supercell at one k-point, with the atoms relaxed from where r²SCAN left them after a search in PBEsol, and corrected for its size, with r²SCAN's changes of energy in a larger supercell of 128 atoms at four k-points", "program": "Our DFT code, after the semilocal runs in VASP 6.6.1, with our own scripts for the search, the relaxations and the size correction", "known_error": "As it's run here, against 18 measured levels of s and p elements on a site (13 in Si or Ge), this method was 0.08 eV off on average, or 9% of the gap (36% at worst), and mostly too high, where guessing mid-gap is 32% off. That passed our mark. The tests of the method as it's run here weren't blind: the calculation, and our rules for which values count, were refined after results on those cases had been seen, though nothing was fitted to them."}, "values": {"host_band_gap_eV": 1.96, "stable_charges": [2, 1, 0], "further_charges_may_be_stable": true, "transition_levels": [{"charges": "+2/+1", "above_valence_band_eV": 0.93, "below_conduction_band_eV": 1.03}, {"charges": "+1/0", "above_valence_band_eV": 1.47, "below_conduction_band_eV": 0.5}], "capture_of_a_carrier": {"check_of_the_relaxation_energy": {"method": "r²SCAN in VASP, on its own structures, corrected for each cell's size", "in_the_first_supercell_at_one_k_point_eV": 0.18, "in_128_atoms_with_four_k_points_eV": 0.05, "note": "If the defect's level is nearly degenerate, those four can hide a real Jahn–Teller distortion, and that cell's value may itself be too low."}, "doubt": "In r²SCAN a larger supercell with four k-points makes the relaxation energy 72% lower. If the defect's level is nearly degenerate, those four can hide a real Jahn–Teller distortion, and that cell's value may itself be too low. Neither cell's value is known to be right. This capture's own is the first cell's, so it and the distance, Huang–Rhys factor, barrier and emission that go with it can't be trusted. The zero-phonon line doesn't depend on it.", "charge_before": 2, "captures": "electron", "zero_phonon_line_eV": 1.03, "relaxation_energy_eV": 0.16, "mean_phonon_energy_meV": 69, "huang_rhys_factor": null, "classical_barrier_to_nonradiative_capture_eV": null, "emission_peak_if_radiative_eV": null, "emission_width_at_300_K_eV": null}}}, "DD-RSH-CAM": {"method": {"name": "DD-RSH-CAM supercell at one k-point, with the atoms relaxed from where r²SCAN left them after a search in PBEsol, and corrected for its size, with r²SCAN's changes of energy in a larger supercell of 128 atoms at four k-points", "program": "Our DFT code, after the semilocal runs in VASP 6.6.1, with our own scripts for the search, the relaxations and the size correction", "known_error": "As it's run here, against 16 measured levels of s and p elements on a site (13 in Si or Ge), this method was 0.10 eV off on average, or 10% of the gap (42% at worst), and mostly too high, where guessing mid-gap is 31% off. That passed our mark. It gave no value for 2 more. The tests of the method as it's run here weren't blind: the calculation, and our rules for which values count, were refined after results on those cases had been seen, though nothing was fitted to them."}, "values": {"host_band_gap_eV": 1.95, "stable_charges": [2, 1, 0], "further_charges_may_be_stable": true, "transition_levels": [{"charges": "+2/+1", "above_valence_band_eV": 0.92, "below_conduction_band_eV": 1.03}, {"charges": "+1/0", "above_valence_band_eV": 1.42, "below_conduction_band_eV": 0.53}], "capture_of_a_carrier": {"check_of_the_relaxation_energy": {"method": "r²SCAN in VASP, on its own structures, corrected for each cell's size", "in_the_first_supercell_at_one_k_point_eV": 0.18, "in_128_atoms_with_four_k_points_eV": 0.05, "note": "If the defect's level is nearly degenerate, those four can hide a real Jahn–Teller distortion, and that cell's value may itself be too low."}, "doubt": "In r²SCAN a larger supercell with four k-points makes the relaxation energy 72% lower. If the defect's level is nearly degenerate, those four can hide a real Jahn–Teller distortion, and that cell's value may itself be too low. Neither cell's value is known to be right. This capture's own is the first cell's, so it and the distance, Huang–Rhys factor, barrier and emission that go with it can't be trusted. The zero-phonon line doesn't depend on it.", "charge_before": 2, "captures": "electron", "zero_phonon_line_eV": 1.03, "relaxation_energy_eV": 0.15, "mean_phonon_energy_meV": 70, "huang_rhys_factor": null, "classical_barrier_to_nonradiative_capture_eV": null, "emission_peak_if_radiative_eV": null, "emission_width_at_300_K_eV": null}}}}, "formation_energy_from_the_elements_in_mid_gap": {"about": "The guest comes from its element at 0 K, and any atom that it replaces returns to its own, so no compound limits their chemical potentials. The Fermi level is in the middle of HSE06's gap, and each method has its own lowest charge there. The elements have r²SCAN's structures and magnetic orders in each method, but for weak moments and moves worth under 0.05 eV, and any change that r²SCAN found in a larger supercell is added in each. Unless it's noted otherwise, the r²SCAN and rev-vdW-DF2 values are VASP's, shifted by our DFT code's difference from it on single points in r²SCAN. The HSE06 value comes from the same code and supercells as its levels, with no dispersion forces. The rev-vdW-DF2 value comes from single points in VASP on r²SCAN's structures and spins, at each charge within 0.5 eV of the lowest in r²SCAN. HSE06's and rev-vdW-DF2's formation energies haven't been checked against measurements.", "r²SCAN": {"program": "VASP, shifted towards our DFT code", "charge": 1, "energy_eV": 5.37}, "HSE06": {"program": "our DFT code", "charge": 1, "energy_eV": 5.55, "by_charge_with_fermi_level_at_valence_band_top_eV": {"+2": 3.63, "+1": 4.57, "0": 6.03}}, "rev-vdW-DF2": {"program": "VASP, shifted towards our DFT code", "charge": 1, "energy_eV": 5.24}, "agreement": {"on_the_sign": "they agree", "spread_eV": 0.31, "spread_as_percent_of_the_mean_size": 6}}, "explaining_quantities": {"about": "These are for the first supercell, and the charges that came out stable, except those whose energy is only an estimate. Each functional relaxes from the last one's structure, and stops once it's predicted to gain under 8 meV more (16 in r²SCAN, after its first step), so distances may be a few hundredths of an Å off its own minimum, or still the last one's. One k-point can split bonds that should be equal, by as much as 6% for a soft centre in a narrow gap, and so a splitting of that size doesn't show a real distortion. A guest's move off its site may be false too. Orbitals are Kohn–Sham ones at the supercell's one k-point, which misses the band edges, and count from that functional's own valence-band top with no correction for the cell's charge, so they aren't transition levels. The nearest atoms needn't all be bonded.", "host_band_edges_on_r²SCAN's_structure_with_the_mean_potentials_aligned": {"r²SCAN": {"valence_band_top_eV": 0.0, "conduction_band_bottom_eV": 1.44}, "HSE06": {"valence_band_top_eV": -0.38, "conduction_band_bottom_eV": 1.58}}, "host_static_permittivity_in_r²SCAN_principal_values": [8.8, 8.8, 8.8], "r²SCAN": {"moments_and_shares": "within VASP's atomic spheres", "nearest_atoms_of_the_replaced_atom_Å": {"B": [1.96, 1.96, 1.97, 1.97]}, "by_charge": {"+2": {"no_atom_moved_in_this_functional": true, "nearest_atoms_Å": {"B": [2.18, 2.18, 2.19, 2.2]}, "guest_off_its_site_Å": 0.04, "largest_move_of_a_host_atom_Å": 0.24, "the_cell's_moment_μB": 0, "highest_filled_orbital": {"eV": -0.49, "percent_on_the_guest": 1}, "lowest_empty_orbital": {"eV": 1.24, "percent_on_the_guest": 18}}, "+1": {"nearest_atoms_Å": {"B": [2.17, 2.17, 2.28, 2.29]}, "guest_off_its_site_Å": 0.02, "largest_move_of_a_host_atom_Å": 0.31, "the_cell's_moment_μB": 1, "moment_on_the_guest_μB": 0.04, "highest_filled_orbital": {"eV": 0.92, "percent_on_the_guest": 17}, "lowest_empty_orbital": {"eV": 1.54, "percent_on_the_guest": 13}}, "0": {"nearest_atoms_Å": {"B": [2.16, 2.17, 2.32, 2.32]}, "guest_off_its_site_Å": 0.02, "largest_move_of_a_host_atom_Å": 0.35, "the_cell's_moment_μB": 0, "highest_filled_orbital": {"eV": 1.3, "percent_on_the_guest": 14}, "lowest_empty_orbital": {"eV": 1.99, "percent_on_the_guest": 12}}}}, "HSE06": {"moments_and_shares": "Hirshfeld's and Voronoi's, in our DFT code", "nearest_atoms_of_the_replaced_atom_Å": {"B": [1.96, 1.96, 1.97, 1.97]}, "by_charge": {"+2": {"no_atom_moved_in_this_functional": true, "nearest_atoms_Å": {"B": [2.18, 2.18, 2.19, 2.2]}, "guest_off_its_site_Å": 0.04, "largest_move_of_a_host_atom_Å": 0.24, "the_cell's_moment_μB": 0, "highest_filled_orbital": {"eV": -0.57, "percent_on_the_guest": 1}, "lowest_empty_orbital": {"eV": 1.83, "percent_on_the_guest": 9}}, "+1": {"nearest_atoms_Å": {"B": [2.15, 2.15, 2.27, 2.29]}, "guest_off_its_site_Å": 0.03, "largest_move_of_a_host_atom_Å": 0.31, "the_cell's_moment_μB": 1, "moment_on_the_guest_μB": 0.11, "highest_filled_orbital": {"eV": 1.17, "percent_on_the_guest": 10}, "lowest_empty_orbital": {"eV": 2.08, "percent_on_the_guest": 7}}, "0": {"nearest_atoms_Å": {"B": [2.15, 2.15, 2.32, 2.32]}, "guest_off_its_site_Å": 0.02, "largest_move_of_a_host_atom_Å": 0.35, "the_cell's_moment_μB": 0, "highest_filled_orbital": {"eV": 1.5, "percent_on_the_guest": 8}, "lowest_empty_orbital": {"eV": 2.56, "percent_on_the_guest": 6}}}}, "DD-RSH-CAM": {"moments_and_shares": "Hirshfeld's and Voronoi's, in our DFT code", "nearest_atoms_of_the_replaced_atom_Å": {"B": [1.96, 1.96, 1.97, 1.97]}, "by_charge": {"+2": {"no_atom_moved_in_this_functional": true, "nearest_atoms_Å": {"B": [2.18, 2.18, 2.19, 2.2]}, "guest_off_its_site_Å": 0.04, "largest_move_of_a_host_atom_Å": 0.24, "the_cell's_moment_μB": 0, "highest_filled_orbital": {"eV": -0.55, "percent_on_the_guest": 1}, "lowest_empty_orbital": {"eV": 1.86, "percent_on_the_guest": 9}}, "+1": {"nearest_atoms_Å": {"B": [2.15, 2.15, 2.27, 2.28]}, "guest_off_its_site_Å": 0.03, "largest_move_of_a_host_atom_Å": 0.31, "the_cell's_moment_μB": 1, "moment_on_the_guest_μB": 0.11, "highest_filled_orbital": {"eV": 1.12, "percent_on_the_guest": 10}, "lowest_empty_orbital": {"eV": 2.08, "percent_on_the_guest": 7}}, "0": {"nearest_atoms_Å": {"B": [2.15, 2.15, 2.31, 2.32]}, "guest_off_its_site_Å": 0.02, "largest_move_of_a_host_atom_Å": 0.35, "the_cell's_moment_μB": 0, "highest_filled_orbital": {"eV": 1.41, "percent_on_the_guest": 8}, "lowest_empty_orbital": {"eV": 2.55, "percent_on_the_guest": 5}}}}}, "structure": {"host": {"relaxed_in": "r²SCAN", "relaxed_by": "our DFT code", "cell": {"a": 4.536}, "sites": [["B", "4a", 0, 0, 0], ["P", "4c", 0.25, 0.25, 0.25]], "starting_structure": "a measured one from the Crystallography Open Database"}, "defect_in_r²SCAN": {"supercell_vectors_Å": [[-6.804, 0.0, 6.804], [0.0, 6.804, 6.804], [-6.804, 6.804, 0.0]], "the_16_nearest_atoms_from_the_guest_by_charge_Å": {"+2": [["B", -1.24, -1.24, -1.29], ["B", 1.27, -1.27, 1.23], ["B", -1.28, 1.28, 1.23], ["B", 1.25, 1.26, -1.3], ["P", -0.01, -2.29, 2.26], ["P", -2.29, -0.01, 2.26], ["P", 2.3, 0.01, 2.25], ["P", 0.02, 2.3, 2.26], ["P", -2.28, -2.28, -0.03], ["P", 2.29, 2.29, -0.03], ["P", 2.3, -2.29, -0.07], ["P", -2.29, 2.3, -0.06], ["P", -2.28, 0.03, -2.33], ["P", 0.03, -2.28, -2.33], ["P", 2.29, -0.02, -2.33], ["P", -0.03, 2.29, -2.33]], "+1": [["B", -1.25, 1.26, 1.24], ["B", 1.26, -1.25, 1.24], ["B", -1.32, -1.32, -1.3], ["B", 1.33, 1.33, -1.3], ["P", -2.28, -0.01, 2.26], ["P", -0.01, -2.28, 2.26], ["P", 2.29, 0.01, 2.26], ["P", 0.01, 2.29, 2.26], ["P", -2.28, 2.29, -0.04], ["P", 2.29, -2.28, -0.05], ["P", -2.29, -2.29, -0.02], ["P", 0.0, -2.29, -2.31], ["P", 2.3, 2.3, -0.02], ["P", -2.29, 0.0, -2.31], ["P", 0.0, 2.29, -2.31], ["P", 2.29, 0.0, -2.31]], "0": [["B", -1.25, 1.25, 1.25], ["B", 1.25, -1.25, 1.25], ["B", 1.35, 1.35, -1.31], ["B", -1.36, -1.36, -1.31], ["P", 0.01, 2.28, 2.26], ["P", 2.28, 0.0, 2.26], ["P", -2.28, -0.01, 2.26], ["P", -0.01, -2.28, 2.26], ["P", -2.28, 2.28, -0.04], ["P", 2.28, -2.28, -0.04], ["P", 2.29, 2.29, -0.02], ["P", -2.29, -2.29, -0.02], ["P", 0.01, 2.29, -2.3], ["P", -0.01, -2.29, -2.3], ["P", -2.29, -0.01, -2.3], ["P", 2.29, 0.01, -2.3]]}}}, "notes": {"on all the methods": ["Charges from +2 to 0 were calculated, in a supercell of 54 atoms whose images lie 9.6 Å apart. There, at one mean-value k-point, away from Γ, VASP relaxed 23 defect structures with PBEsol, and then, with r²SCAN, the best at each charge that the defect held. A relaxation stops, often at its first step in the second functional, once it is predicted to gain under 4 meV more in the first or 8 meV in the second (16 after its first step), and that gain is counted. One that runs out of steps may have up to 50 meV left. The size correction (after Kumagai and Oba) uses a static permittivity of 8.8. Of the structures in PBEsol, 12 began from random distortions, at charges of +2, +1 and 0. Where PBEsol left other forms near the best there, the lowest few were relaxed in r²SCAN too. That stage found no clearly lower state that is counted.", "No run was made at a negative charge, since the search stops where PBEsol shows no level of the defect's own for more electrons, so such a state isn't ruled out.", "Only the nearest neighbours are listed, so longer bonds may be left out.", "Every value leaves out spin–orbit coupling, which in r²SCAN hardly changes the host's gap.", "The host was relaxed with its symmetry kept. On a coarser k-mesh that both codes took, VASP's gap with the supercell's PAW files differs from our DFT code's in HSE06 by −0.009 eV (−0.5%), and in DD-RSH-CAM by +0.012 eV (+0.6%).", "DD-RSH-CAM's share of exact exchange comes from the electronic permittivity in r²SCAN, and wasn't made self-consistent. Fitted to the screening in the random-phase approximation on r²SCAN's bands, its inverse range is 1.42 Å⁻¹.", "The search can still miss a lower structure. In 91 settled defects of a random sample, twelve further random starting structures at each charge that they held lowered the least energy at some Fermi level by over 0.1 eV in 11, in r²SCAN's first supercell. The median of those falls was 0.4 eV (17% of the gap), and the largest 1.9 eV. Counting unstable charges too, 27 of 424 states fell by over 0.1 eV. This record's values include no such further random structures.", "To scale any error here, 0.1 eV is 5.1% of this crystal's gap in HSE06. The tests and other runs of ours that the methods' notes cite mostly used earlier builds of the programs."], "on r²SCAN": ["Aligned by the mean electrostatic potential, HSE06's valence-band top lies 0.38 eV below r²SCAN's, and its conduction-band bottom 0.14 eV above r²SCAN's, whose gap is 1.44 eV with the supercell's settings. Unless it is said below, a deep level stays put while those edges move, so its depth changes by that edge's shift.", "With r²SCAN, VASP also relaxed the states that are stable or nearly so in a larger supercell, of 128 atoms whose images lie 12.8 Å apart, and corrected them likewise. That changed their energies by −0.05 eV at +2, +0.02 eV at +1 and −0.10 eV at 0. In that cell they and the perfect crystal were last relaxed with four k-points in place of one, which by itself changed their energies by up to 0.06 eV. The results include those changes, while the structures and the relaxation that follows a capture are the first cell's. Any other charge takes the change of the nearest one that was repeated. Counting from the valence-band top, the first cell alone gave (+2/+1) at 0.80 eV; (+1/0) at 1.61 eV. A still larger cell might move (+1/0) by up to as much again, either way.", "At a charge of +2, it has 4 B at 2.19 Å, where P had 4 B at 1.96 Å. At a charge of +1, with one unpaired electron and 59% of the atoms' spin on two B, it has 4 B at 2.17 to 2.29 Å, where P had 4 B at 1.96 Å. At a charge of 0, it has 4 B at 2.16 to 2.32 Å, where P had 4 B at 1.96 Å.", "The atoms then move, by 0.8 amu^½ Å in mass-weighted distance, and give 0.18 eV to phonons. By the forces that set off that motion, the phonons' mean energy is 69 meV. Any error in HSE06's gap passes into these energies. In our tests of an earlier version of this method in GaN, emission peaks were 0.15 to 0.9 eV too low, or 4 to 26% of its gap. In r²SCAN a larger supercell with four k-points makes the relaxation energy 72% lower. If the defect's level is nearly degenerate, those four can hide a real Jahn–Teller distortion, and that cell's value may itself be too low. Neither cell's value is known to be right. This capture's own is the first cell's, so it and the distance, Huang–Rhys factor, barrier and emission that go with it can't be trusted. The zero-phonon line doesn't depend on it.", "Br₂ is taken as no richer than at 1000 K and 1 bar, and all else is at 0 K.", "The chemical potentials rest on energies at 0 K in r²SCAN, by our DFT code, of the elements, the host and any competing phases, each relaxed within its symmetry and searched for lower magnetic states in small cells. Those phases were picked from lists of known and predicted crystals by earlier calculations and learned potentials' estimates, so one may have been missed. Unmeasured cells that seem to be only the host with a little of the guest weren't counted."], "on HSE06": ["Our DFT code then relaxed the perfect cell and three of the defect's structures in HSE06, on the same lattice. The perfect cell's atoms hardly moved. The valence-band top is the perfect cell's highest level, moved by HSE06's step from its k-point to the true top, and the gap of 2.0 eV is HSE06's by our DFT code.", "At each structure's end our DFT code searched for a lower electronic state, with the net spin free. The atoms were held in that search, so it can miss a state that is lower only once they have moved. For the states that count it found none more than 0.03 eV lower.", "With r²SCAN, VASP also relaxed the states that are stable or nearly so in a larger supercell, of 128 atoms whose images lie 12.8 Å apart, and corrected them likewise. That changed their energies by −0.05 eV at +2, +0.02 eV at +1 and −0.10 eV at 0. In that cell they and the perfect crystal were last relaxed with four k-points in place of one, which by itself changed their energies by up to 0.06 eV. HSE06 wasn't run in that cell, and its energies at those charges are given the same changes. A still larger cell might move a level by up to as much again, either way. Any other charge takes the change of the nearest one that was repeated.", "As the Fermi level rises through the gap, the defect's charge goes from +2 to +1, then 0. (+2/+1) lies 0.93 eV above the valence-band top and 1.03 eV below the conduction-band bottom. (+1/0) lies 1.47 eV above the valence-band top and 0.50 eV below the conduction-band bottom. No negative state was found to be stable in the gap.", "Counting from the valence-band top, the study from r²SCAN's energies, in the same gap, has (+2/+1) at 0.87 eV; (+1/0) at 1.49 eV.", "At a charge of +2, it has 4 B at 2.19 Å, where P had 4 B at 1.96 Å. At a charge of +1, with one unpaired electron and 42% of the atoms' spin on two B and one Br, it has 4 B at 2.15 to 2.29 Å, where P had 4 B at 1.96 Å. At a charge of 0, it has 4 B at 2.15 to 2.32 Å, where P had 4 B at 1.96 Å.", "The defect's own relaxation in HSE06 gained 0.00 eV at +2, 0.01 eV at +1 and 0.01 eV at 0.", "At a charge of +2 the defect can capture an electron from the conduction-band bottom, which frees 1.03 eV. The atoms then move, by 0.7 amu^½ Å in mass-weighted distance, and give 0.16 eV to phonons. By the forces that set off that motion, the phonons' mean energy is 69 meV. Any error in HSE06's gap passes into these energies. This hybrid's light, as it's calculated here, wasn't checked against measurement. In r²SCAN a larger supercell with four k-points makes the relaxation energy 72% lower. If the defect's level is nearly degenerate, those four can hide a real Jahn–Teller distortion, and that cell's value may itself be too low. Neither cell's value is known to be right. This capture's own is the first cell's, so it and the distance, Huang–Rhys factor, barrier and emission that go with it can't be trusted. The zero-phonon line doesn't depend on it."], "on DD-RSH-CAM": ["Our DFT code then relaxed the perfect cell and three of the defect's structures in DD-RSH-CAM, on the same lattice. The perfect cell's atoms hardly moved. The valence-band top is the perfect cell's highest level, moved by DD-RSH-CAM's step from its k-point to the true top, and the gap of 2.0 eV is DD-RSH-CAM's by our DFT code. DD-RSH-CAM's share of exact exchange falls from 100% at short range to 11% at long range, which is the inverse of the crystal's electronic permittivity, and is half way between at 0.3 Å.", "At each structure's end our DFT code searched for a lower electronic state, with the net spin free. The atoms were held in that search, so it can miss a state that is lower only once they have moved. For the states that count it found none more than 0.03 eV lower.", "With r²SCAN, VASP also relaxed the states that are stable or nearly so in a larger supercell, of 128 atoms whose images lie 12.8 Å apart, and corrected them likewise. That changed their energies by −0.05 eV at +2, +0.02 eV at +1 and −0.10 eV at 0. In that cell they and the perfect crystal were last relaxed with four k-points in place of one, which by itself changed their energies by up to 0.06 eV. DD-RSH-CAM wasn't run in that cell, and its energies at those charges are given the same changes. A still larger cell might move a level by up to as much again, either way. Any other charge takes the change of the nearest one that was repeated.", "As the Fermi level rises through the gap, the defect's charge goes from +2 to +1, then 0. (+2/+1) lies 0.92 eV above the valence-band top and 1.03 eV below the conduction-band bottom. (+1/0) lies 1.42 eV above the valence-band top and 0.53 eV below the conduction-band bottom. No negative state was found to be stable in the gap.", "Counting from the valence-band top, the study from r²SCAN's energies, in HSE06's gap of 2.0 eV, has (+2/+1) at 0.87 eV; (+1/0) at 1.49 eV.", "At a charge of +2, it has 4 B at 2.19 Å, where P had 4 B at 1.96 Å. At a charge of +1, with one unpaired electron and 40% of the atoms' spin on two B and one Br, it has 4 B at 2.15 to 2.28 Å, where P had 4 B at 1.96 Å. At a charge of 0, it has 4 B at 2.15 to 2.32 Å, where P had 4 B at 1.96 Å.", "The defect's own relaxation in DD-RSH-CAM gained 0.00 eV at +2, 0.01 eV at +1 and 0.01 eV at 0.", "At a charge of +2 the defect can capture an electron from the conduction-band bottom, which frees 1.03 eV. The atoms then move, by 0.7 amu^½ Å in mass-weighted distance, and give 0.15 eV to phonons. By the forces that set off that motion, the phonons' mean energy is 70 meV. Any error in DD-RSH-CAM's gap passes into these energies. This hybrid's light, as it's calculated here, wasn't checked against measurement. In r²SCAN a larger supercell with four k-points makes the relaxation energy 72% lower. If the defect's level is nearly degenerate, those four can hide a real Jahn–Teller distortion, and that cell's value may itself be too low. Neither cell's value is known to be right. This capture's own is the first cell's, so it and the distance, Huang–Rhys factor, barrier and emission that go with it can't be trusted. The zero-phonon line doesn't depend on it."]}, "run_times": ["HSE06 single point, with a search for lower states, in our DFT code, 2 runs (54 atoms): 39 to 71 s each on 8 vCPUs (AMD EPYC, Intel Xeon).", "HSE06 relaxation, with a search for lower states, in our DFT code, 4 runs (54 atoms): 28 to 161 s each on 8 vCPUs (AMD EPYC, Intel Xeon).", "HSE06 band edges of the host in our DFT code (2 atoms): 4 s on 16 vCPUs (AMD EPYC).", "DD-RSH-CAM single point, with a search for lower states, in our DFT code, 2 runs (54 atoms): 41 to 61 s each on 8 vCPUs (AMD EPYC, Intel Xeon).", "DD-RSH-CAM relaxation, with a search for lower states, in our DFT code, 4 runs (54 atoms): 19 to 125 s each on 8 vCPUs (AMD EPYC).", "DD-RSH-CAM band edges of the host in our DFT code (2 atoms): 5 s on 16 vCPUs (AMD EPYC).", "HSE06 single point of a reference in our DFT code, 2 runs (4 atoms): 9 s each on 8 vCPUs (AMD EPYC).", "r²SCAN single point, with a search for lower states, in our DFT code, 4 runs (54 atoms): 16 to 36 s each on 8 vCPUs (AMD EPYC, Intel Xeon).", "r²SCAN single point of a reference in our DFT code, 2 runs (4 atoms): 2 to 3 s each on 8 vCPUs (AMD EPYC).", "G₀W₀ of the host in our DFT code (2 atoms): 12 s on 16 vCPUs (Intel Xeon).", "G₀W₀ of a doped supercell in our DFT code, 2 runs (54 atoms): 25 to 30 s each on 16 vCPUs (AMD EPYC)."]}